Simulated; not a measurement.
{"formula": "Pb2PaCl8", "space_group": "C2/m", "property": "refractive index and optical absorption", "method": {"name": "r²SCAN+rVV10 by independent particles, moved to HSE06's gap, without excitons, local fields, phonons or spin–orbit coupling", "program": "dft", "known_error": "We have no test on magnets, and in our tests on 54 other crystals with direct gaps over 1.2 eV, it missed the refractive index measured below the gap by 3% on average."}, "notes": ["Spin–orbit coupling, which is left out, splits a partly filled f shell, and may change the gap and this spectrum markedly.", "The onsets share the error of HSE06's gap. We have no test on such magnets, and in our tests on four magnetic dioxides of actinides HSE06 missed the measured gap by 0.3 eV on average.", "Coordinates of k are in the reciprocal axes of the conventional cell.", "The remaining notes are on the crystal's structure and ground state.", "Few compounds of Pa have been made, so a missing competing phase is likelier than usual.", "A partly filled 5f shell has several states in r²SCAN, and a calculation can end in one that is up to 0.1 eV per atom above the lowest, with another gap and another ranking of the magnetic orders.", "r²SCAN puts the filled 5f levels of protactinium too high and the empty ones too low, so the real gap may be much wider than r²SCAN's, as it was by 1.5 to 2 eV in our tests of three dioxides.", "The ground state's two gaps alone don't show whether spin–orbit coupling has inverted the bands.", "With spin–orbit coupling a gap in r²SCAN+rVV10 is usually too narrow, unless the bands are inverted, so it needn't be nearer the real one than the gap without.", "r²SCAN+rVV10 can choose the wrong magnetic order, or give one to a crystal that really has none."], "caution": "The crystal's structure or ground state is in some doubt; see the notes after the results.", "values": {"refractive_index_at_long_wavelengths": 1.87, "electronic_permittivity": 3.48, "refractive_index_at_589_nm": 1.9, "refractive_index_at_589_nm_by_polarisation": {"along b": 1.85, "at 13° from a": 1.91, "at 10° from c": 1.95}, "birefringence_at_long_wavelengths": 0.092, "birefringence_at_589_nm": 0.099, "abbe_number": 31, "onset_of_direct_absorption_at_1_per_μm_eV": 4.28, "onset_above_band_gap_eV": 1.32, "onset_of_direct_absorption_at_10_per_μm_eV": 5.89, "direct_absorption_at_589_nm_per_μm": 0, "efficiency_of_an_ideal_solar_cell_0.5_μm_thick_by_direct_absorption_percent": 0.5}, "structure": {"cell": {"a": 13.495, "b": 6.53, "c": 7.684, "beta": 92.5}, "sites": [["Pb", "4i", 0.1406, 0, 0.5352], ["Pa", "2a", 0, 0, 0], ["Cl", "4i", 0.1879, 0, 0.9088], ["Cl", "4i", 0.3133, 0, 0.3982], ["Cl", "8j", 0.042, 0.2573, 0.2589]], "relaxed_in": "r²SCAN+rVV10", "starting_structure": "a calculated one from the Alexandria database"}, "ground_state": {"method": "r²SCAN+rVV10", "program": "dft", "energy_above_hull_meV_per_atom": 110, "magnetic_order": "ferromagnetic", "kind_of_order_is_decided_in_this_method": false}, "notes_on_the_results": {"notes": ["Every transition is moved up by 1.71 eV, which makes the least direct gap 2.95 eV, as in HSE06. That is also its band gap.", "The transition across r²SCAN+rVV10's least direct gap, at the zone-boundary point k = (1, 0, −0.5), is forbidden or nearly so: its Kane energy 2|p|²/m is under 0.01 eV. No transition at that point up to 3.0 eV higher has a mean Kane energy of 1 eV.", "Direct absorption that is under 1 per μm, but can still matter in a thick piece, begins at the least direct gap of 2.95 eV.", "Some polarisation reaches 1 per μm at 4.16 eV, and at 4.61 eV all of them do, a spread of 0.45 eV. The first polarisation lies at 18° from c and the last at 11° from a, 58° apart.", "Up to 10 eV, the mean ε₂, smoothed by 0.1 eV, has peaks of 0.19 at 4.6 eV and 6.0 at 8.5 eV.", "Sunlight (AM1.5G) offers 2.1 mA/cm² above the band gap of 2.95 eV, of which a film 500 nm thick on a mirror, with no reflection at its front, absorbs 0.2. With only the radiative loss of a perfect absorber with that gap, a film's efficiency would be 0.5%. That is as uncertain as the absorption near the edge.", "The shift exceeds the gap that it corrects, so the strength of the absorption near the edge is uncertain. Where that absorption is strong, the index is uncertain too, even at long wavelengths. In a magnet one shift for all transitions is crude, and those within an ion's own shell, which colour many such crystals, are missing. Local fields would lower the index and the absorption most for light polarised perpendicular to its chains. With Pb and Pa, spin–orbit coupling could lower the edge by anything from almost nothing to about 1.2 eV, and no value from this spectrum is corrected for that. If p, d or f levels of Pb and Pa form a band edge, spin–orbit coupling mixes them, which can brighten a weak or forbidden transition, though not one that parity forbids, and can shrink the spread between polarisations. r²SCAN+rVV10 misplaces the f levels of Pa, so the transitions from or to them are unreliable.", "The remaining notes are on the crystal's structure and ground state.", "The ground state's moments on protactinium are the spins alone, without the orbital moments that spin–orbit coupling brings. The real moments on protactinium, and their order, may be quite different, or they may vanish.", "The magnetic order is undecided, since the lowest states are too close to rank with confidence."]}, "run_times": {"this_property": ["HSE06 single point with band energies, 2 runs (11 atoms, 30 k-points, bands at 4 k-points, spin-polarised): 3.6 to 4.7 min each on 16 vCPUs (Intel Xeon).", "PBEsol+U single point, 2 runs (11 atoms, 9 k-points, spin-polarised): 15 to 26 s each on 4 vCPUs (Intel Xeon).", "PBEsol+U search for the lowest filling of the orbitals (11 atoms, 9 k-points, spin-polarised, light settings): 15 s on 4 vCPUs (Intel Xeon).", "r²SCAN+rVV10 single point with independent-particle optics, 2 runs (11 atoms, 144 k-points, spin-polarised): 48 s (1 k-point for the optics, 30 empty bands) and 14 min (72 empty bands, k·p interpolation between the k-points) on 16 vCPUs (Intel Xeon).", "Together these used 6.2 vCPU-hours."]}}